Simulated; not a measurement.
{"formula": "CuAl", "space_group": "Pm-3m", "property": "Bader charges", "method": {"name": "r²SCAN, with Bader's analysis of the density", "program": "our DFT code", "known_error": "In our tests on over 100 crystals, our DFT code's and VASP's mean charges of an element differed by 0.01 e in the median, and by about 0.3 e at most, in perchlorates, where our DFT code's match a calculation with all the electrons."}, "notes": ["A Bader charge is not an oxidation state: in a salt it's usually smaller, and in an alloy it also counts how the atoms share the space.", "Our own script averages the atoms' charges, and gives any maximum of the density on a bond between two like atoms of a non-metal or metalloid to those atoms.", "Electrons between the atoms, as in an electride, count as an atom's unless the density has a maximum there."], "caution": "The crystal's structure or ground state is in some doubt; see the notes after the results.", "structure": {"cell": {"a": 2.956}, "sites": [["Cu", "1a", 0, 0, 0], ["Al", "1b", 0.5, 0.5, 0.5]], "relaxed_in": "r²SCAN", "starting_structure": "a calculated one from the Materials Project"}, "values": {"mean_charges_e": {"Cu": -1.54, "Al": 1.54}, "mean_basin_volumes_Å3": {"Cu": 18.1, "Al": 7.8}}, "ground_state": {"method": "r²SCAN", "program": "our DFT code", "energy_above_hull_meV_per_atom": 69, "magnetic_order": "none"}, "notes_on_the_results": {"notes": ["The remaining notes are on the crystal's structure and ground state.", "The crystal lies 69 meV per atom above another structure of this formula, a measured one (COD 9017528) in space group C2/m."]}, "run_times": {"this_property": ["Our DFT code, r²SCAN single point with Bader charges (2 atoms, 8,788 k-points): 5 s on 4 vCPUs (AMD EPYC)."]}}